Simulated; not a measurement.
{"formula": "La5O2NS4", "space_group": "C2/m", "property": "point defect", "of": {"defect": "S vacancy", "site": ["S", "4i", 0.3424, 0, 0.7567]}, "method": {"name": "r²SCAN supercell at one k-point, searched from several starting structures in PBEsol, relaxed in VASP, given its energies by single points in our DFT code, corrected for its size, and set against HSE06's band edges", "program": "VASP 6.6.1 for the supercells' structures, with our DFT code for their energies, our DFT code for the band edges and the permittivity, and pydefect 0.10.1 for the correction", "known_error": "Seven anion vacancies' levels were 0.6 eV from measured ones on average; formation energies were 0.5 eV off for Schottky and Frenkel pairs, nearly all in halides, and a like calculation of neutral oxygen vacancies was 0.8 eV off. All those tests but the oxygen vacancies' had VASP's energies for the supercells, and not our DFT code's. The cells weren't relaxed again in our DFT code, which would usually change the energies only slightly. A capture's relaxation and emission peak are more sensitive to that."}, "notes": ["Each charge's spin was chosen in PBEsol, at a k-point that splits degenerate levels, so a higher one may be the true one.", "The remaining notes are on the crystal's structure and ground state.", "The gap in r²SCAN is typically 20 to 30% too narrow, by our tests."], "caution": "Some of these results are doubtful; see the notes after them.", "structure": {"cell": {"a": 15.784, "b": 4.097, "c": 16.79, "beta": 101.04}, "sites": [["La", "4i", 0.0165, 0, 0.1673], ["La", "4i", 0.0778, 0, 0.5933], ["La", "4i", 0.2667, 0, 0.2064], ["La", "4i", 0.3592, 0, 0.5859], ["La", "4i", 0.3756, 0, 0.9755], ["O", "4i", 0.1379, 0, 0.0964], ["O", "4i", 0.4966, 0, 0.0857], ["N", "4i", 0.0728, 0, 0.4504], ["S", "4i", 0.1785, 0, 0.9005], ["S", "4i", 0.2869, 0, 0.4058], ["S", "4i", 0.3424, 0, 0.7567], ["S", "4i", 0.453, 0, 0.2836]], "relaxed_in": "r²SCAN", "starting_structure": "a calculated one from the Materials Project"}, "values": {"host_band_gap_eV": 2.27, "stable_charges": [2, 1, 0], "further_charges_may_be_stable": true, "transition_levels": [{"charges": "+2/+1", "above_valence_band_eV": 1.39, "below_conduction_band_eV": 0.88}, {"charges": "+1/0", "above_valence_band_eV": 2.19, "below_conduction_band_eV": 0.08}], "formation_energy_with_fermi_level_at_valence_band_top_eV": {"+2": -2.17, "+1": -0.77, "0": 1.42}, "formation_energy_with_fermi_level_in_mid_gap_eV": 0.11, "growth_for_these_energies": {"favours_the_defect": "most", "chemical_potentials_from_elements_at_0_K_eV": {"S": -3.17}, "in_equilibrium_with": ["solid La₂O₂S from the Materials Project", "solid LaS from the Materials Project", "solid La₄N₂S₃ from the Materials Project"]}, "opposite_growth": {"chemical_potentials_from_elements_at_0_K_eV": {"S": -2.42}, "in_equilibrium_with": ["N₂ gas at 1000 K and 1 bar", "solid La₃NS₃ from the Materials Project", "solid La₂OS₂ from the Materials Project"], "adds_to_formation_energy_eV": 0.76}, "unpaired_electrons": {"+2": 0, "+1": 1, "0": 2}, "capture_of_a_carrier": {"charge_before": 1, "captures": "hole", "zero_phonon_line_eV": 1.39, "relaxation_energy_eV": 0.57, "mean_phonon_energy_meV": 34, "huang_rhys_factor": 16.7, "classical_barrier_to_nonradiative_capture_eV": 0.3, "emission_peak_if_radiative_eV": 0.82, "emission_width_at_300_K_eV": 0.43}}, "ground_state": {"method": "r²SCAN", "program": "our DFT code", "energy_above_hull_meV_per_atom": 3, "magnetic_order": "none"}, "notes_on_the_results": {"notes": ["Charges from +2 to 0 were calculated, in a supercell of 72 atoms whose images lie 10.0 Å apart. There, at one mean-value k-point, away from Γ, VASP relaxed eight defect structures with PBEsol, and then, with r²SCAN, the best at each charge that the defect held. A relaxation stops, often at its first step in the second functional, once it is predicted to gain under 4 meV more in the first or 8 meV in the second, and that gain is counted. One that runs out of steps may have up to 50 meV left. The size correction (after Kumagai and Oba) uses a static permittivity of 19 to 21 by axis. Of three sites it is on the one that is lowest at a charge of +2, by 0.12 and 0.93 eV in PBEsol. Its other charges were started only there, and on another site its levels may differ. Of the four sites that S has, only three were calculated.", "Aligned by the mean electrostatic potential, HSE06's valence-band top lies 0.40 eV below r²SCAN's, and its conduction-band bottom 0.16 eV above r²SCAN's, whose gap is 1.71 eV with the supercell's settings. Unless it is said below, a deep level stays put while those edges move, so its depth changes by that edge's shift.", "The formation energies and levels are from single points in our DFT code with r²SCAN, at the same k-point, on the structures that VASP relaxed: the perfect cell's and the defect's at charges of +2, +1 and 0. The elements' energies are our DFT code's too, as the chemical potentials are. The structures, the spins, the orbitals that decide which states count and the relaxation that follows a capture are VASP's. So are r²SCAN's own gap and band edges above.", "At a charge of 0 the electron has a wide orbital made of the band's own states, so that electron's energy is counted from the conduction-band bottom, and moves with it from r²SCAN to HSE06.", "At a charge of +2, its 5 nearest La (at first 2.82 to 3.11 Å away) move about 0.1 Å outwards, its 3 nearest O (at first 3.18 to 3.30 Å away) move about 0.15 Å inwards, and its nearest S (at first 3.42 Å away) moves about 0.3 Å inwards. At a charge of +1, with one unpaired electron and 55% of the atoms' spin on two La, its 5 nearest La (at first 2.82 to 3.11 Å away) move by under 0.05 Å on average, its 3 nearest O (at first 3.18 to 3.30 Å away) move about 0.1 Å inwards, and its nearest S (at first 3.42 Å away) moves about 0.15 Å inwards. At a charge of 0, with two unpaired electrons and 44% of the atoms' spin on two La, its 5 nearest La (at first 2.82 to 3.11 Å away) move by under 0.05 Å on average, its 3 nearest O (at first 3.18 to 3.30 Å away) move about 0.1 Å inwards, and its nearest S (at first 3.42 Å away) moves about 0.15 Å inwards.", "These energies put the crystal 3 meV per atom above its competing phases of other formulas, which is within the functional's error, so it is taken as level with them, which narrows the chemical potentials' range or fixes them.", "At a charge of +1 the defect can capture a hole from the valence-band top, which frees 1.39 eV. The atoms then move, by 2.9 amu^½ Å in mass-weighted distance, and give 0.57 eV to phonons, so the emission peaks at 0.82 eV. Of that relaxation, 0.18 eV is the correction for the cell's size, mostly for the ions' polarisation beyond it. The motion and its forces are only those within the cell. By the forces that set off that motion, the phonons' mean energy is 34 meV, and so the Huang–Rhys factor is 17. That makes the band 0.33 eV wide at half its height in the cold, and 0.43 eV at 300 K. The two states' parabolas cross 0.30 eV up, which is the classical barrier to capture without light. Any error in HSE06's gap passes into these energies. Stiff modes rule the phonons' mean energy, so the Huang–Rhys factor is a lower bound. In our tests in GaN, this method's emission peaks were 0.15 to 0.9 eV too low.", "Much of the conduction-band bottom lies on La, whose 4f levels r²SCAN misplaces, so the defect's levels are less sure than usual. No run was made at a negative charge, since the search stops where PBEsol shows no level of the defect's own for more electrons, so such a state isn't ruled out.", "N₂ and O₂ are taken as no richer than at 1000 K and 1 bar, and all else is at 0 K. With the Fermi level less than 1.08 eV above the valence-band top its energy is below zero, so it would form until it had pushed the Fermi level back."]}, "run_times": {"this_property": ["Our DFT code, r²SCAN single point, 5 runs: from 19 s (24 atoms, 24 k-points) to 9.2 min (71 atoms, 1 k-point, spin-polarised, charged cell) on 4 vCPUs (Intel Xeon), summing to 23 min.", "Our DFT code, HSE06 single point with band energies (24 atoms, 24 k-points, bands at 3 k-points): 4.4 min on 32 vCPUs (Intel Xeon).", "Our DFT code, r²SCAN single point with band energies (24 atoms, 40 k-points, bands at 4 k-points): 13 s on 16 vCPUs (Intel Xeon).", "Our DFT code, r²SCAN DFPT Γ-point phonons, permittivity and Born charges with their ground state (24 atoms, 40 k-points, 160-point k-mesh for the field's response in a reduced basis): 66 min on 16 vCPUs (AMD EPYC).", "pydefect, finite-size charge corrections, 9 runs: 2 to 3 s each on 4 vCPUs (AMD EPYC), summing to 22 s.", "Its runs, timed or not, include those on the perfect crystal, and any on an element, but not those behind its hull of competing phases."]}}